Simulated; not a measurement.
{"material": "Al(111) on Sc-ended ScB₂(11−21) (aluminium diboride structure)", "family": "metal films on borides", "design": {"metal": "Al(111)", "substrate": "ScB2(11-21):Sc"}, "interface": "Al(111) on Sc-ended ScB₂(11−21) (aluminium diboride structure)", "metal_structure": "fcc", "model": "A clean film on a clean face, at 0 K. It is strained to a common cell with at least six of its atoms to a layer, and never to a smaller one or a multiple of that, even where the two lattices match, so it usually meets the face at many different sites. The work of adhesion is the work to part them, or twice the metal's surface energy if that is less. The contact angle follows from it by the Young–Dupré equation.", "method": "r²SCAN+rVV10 with PAW at 450 eV, in the DFT code. The learned potential PET-MAD searched for the face's reconstruction and the film's placing, and DFT relaxed the lowest that it found, with the ceramic's lower half held and the film's outer layers rigid. There is no dipole correction. Each material's crystal and surface energy, and an insulator's band edges, were calculated once beforehand, and aren't among this design's timed runs.", "check_against_measurements": {"summary": "The work of adhesion was compared with published wetting, mostly read at second hand (Samsonov 1973, Passerone 2006 and 2007, and others). Nearly all is of liquid drops, whose works were divided by 0.78, the median ratio of the liquids' measured tensions to the calculated surface energies. On 18 pairs, changes were 1.21 J/m² off, against 1.36 for predicting none. All 18 were calculated to wet fully, though 13 were measured at over 90°, perhaps on oxidised faces. Each value is then twice the metal's surface energy, whatever the substrate. With one disputed pair, Cu on TiB₂, the method is no better than predicting no change. The height is unchecked. Those pairs are all on TiB₂, ZrB₂ and HfB₂, so the other borides are unchecked, as are films of Sb, Bi and compounds.", "properties": {"work of adhesion": {"bar": "missed, with an error in a change of 1.21 J/m² where at most 0.45 was allowed, and 55% of signs right where 80% were needed", "least_change_taken_as_resolved": "1.3 J/m²"}}}, "warnings": ["This face's ending names its highest atoms, or an ionic crystal's highest cation, which needn't make up its whole outer plane."], "caution": "Some of these results are doubtful; see the notes after them.", "work_of_adhesion_J_per_m2": 2.01, "work_to_part_J_per_m2": 2.01, "work_to_part_before_sides_relax_J_per_m2": 2.87, "work_to_part_by_PET_MAD_J_per_m2": 1.76, "given_back_as_sides_relax_J_per_m2": {"film": 0.81, "ceramic": 0.06}, "contact_angle_degrees": 19, "metal_surface_energy_J_per_m2": 1.03, "ceramic_surface_energy_mean_of_both_faces_J_per_m2": 3.21, "first_layer_above_highest_ceramic_atom_angstrom": 1.89, "first_layer_to_nearest_ceramic_atom": {"Al–B": {"least_angstrom": 2.27, "mean_angstrom": 2.96, "film_atoms": 12, "film_atoms_near_the_least": 6, "near_means_within_angstrom": 0.35}, "Al–Sc": {"least_angstrom": 2.7, "mean_angstrom": 2.83, "film_atoms": 12, "film_atoms_near_the_least": 12, "near_means_within_angstrom": 0.35}}, "in_the_top_angstrom_of_a_cell_of_the_bare_face": "1 Sc and 2 B", "area_angstrom2": 83.8, "film_principal_strains": [0.0512, -0.0362], "angle_as_laid_between_film_shortest_in_plane_bond_and_face_shortest_repeat_degrees": 7.3, "k_mesh": [5, 2, 1], "crystals": ["ScB₂ is indexed in P6/mmm, with a = 3.139 Å, c = 3.518 Å, as DFT relaxed it. It started from the Crystallography Open Database's entry 1510831, which PET-MAD relaxed first."], "structure_relaxed_by_PET_MAD": {"cell_angstrom": [[-3.136, 4.443, 0.0], [-12.589, -8.885, 0.0], [0.0, 0.0, 27.842]], "elements": ["B", "B", "B", "B", "B", "B", "B", "B", "Sc", "Sc", "Sc", "Sc", "B", "B", "B", "B", "B", "B", "B", "B", "Sc", "Sc", "Sc", "Sc", "B", "B", "B", "B", "B", "B", "B", "B", "Sc", "Sc", "Sc", "Sc", "B", "B", "B", "B", "B", "B", "B", "B", "Sc", "Sc", "Sc", "Sc", "B", "B", "B", "B", "B", "B", "B", "B", "Sc", "Sc", "Sc", "Sc", "B", "B", "B", "B", "B", "B", "B", "B", "Sc", "Sc", "Sc", "Sc", "Al", "Al", "Al", "Al", "Al", "Al", "Al", "Al", "Al", "Al", "Al", "Al", "Al", "Al", "Al", "Al", "Al", "Al", "Al", "Al", "Al", "Al", "Al", "Al", "Al", "Al", "Al", "Al", "Al", "Al", "Al", "Al", "Al", "Al", "Al", "Al", "Al", "Al", "Al", "Al", "Al", "Al", "Al", "Al", "Al", "Al", "Al", "Al"], "positions_angstrom": [[-7.409, -4.288, 5.5], [-5.83, 0.154, 5.5], [-1.115, 0.154, 5.5], [-12.124, -4.288, 5.5], [-9.659, -1.1, 5.5], [-4.944, -1.1, 5.5], [-3.365, 3.343, 5.5], [-11.238, -5.542, 5.5], [-9.875, -3.641, 5.827], [-5.16, -3.641, 5.827], [-3.581, 0.801, 5.827], [-11.455, -8.084, 5.827], [-8.655, -1.686, 6.68], [-3.94, -1.686, 6.68], [-2.361, 2.756, 6.68], [-10.234, -6.129, 6.68], [-7.624, -3.146, 6.68], [-6.045, 1.297, 6.68], [-1.33, 1.297, 6.68], [-12.339, -3.146, 6.68], [-6.332, -1.14, 7.423], [-1.617, -1.14, 7.423], [-12.626, -5.583, 7.423], [-7.911, -5.583, 7.423], [-6.547, -3.525, 8.109], [-4.968, 0.918, 8.109], [-12.842, -7.968, 8.109], [-11.262, -3.525, 8.109], [-8.65, -0.544, 8.108], [-3.935, -0.544, 8.108], [-14.945, -4.987, 8.108], [-10.23, -4.987, 8.108], [-8.919, -2.967, 8.812], [-4.204, -2.967, 8.812], [-2.625, 1.475, 8.812], [-10.498, -7.41, 8.812], [-7.615, -0.944, 9.541], [-2.896, -0.938, 9.557], [-13.908, -5.387, 9.541], [-9.184, -5.386, 9.557], [-6.576, -2.414, 9.542], [-4.992, 2.037, 9.558], [-12.869, -6.858, 9.542], [-11.284, -2.414, 9.558], [-5.248, -0.369, 10.224], [-3.677, 4.067, 10.267], [-11.537, -4.818, 10.225], [-9.967, -0.381, 10.267], [-10.243, -2.798, 11.014], [-5.535, -2.787, 10.954], [-3.96, 1.663, 11.012], [-11.83, -7.233, 10.953], [-9.192, -4.287, 11.014], [-7.62, 0.164, 10.952], [-2.91, 0.173, 11.014], [-13.912, -4.279, 10.953], [-7.912, -2.261, 11.761], [-6.31, 2.218, 11.745], [-1.624, 2.191, 11.759], [-12.593, -2.24, 11.748], [-6.555, -0.25, 12.279], [-1.845, -0.237, 12.381], [-12.837, -4.699, 12.272], [-8.12, -4.7, 12.394], [-5.568, -1.631, 12.27], [-3.99, 2.812, 12.393], [-11.86, -6.086, 12.28], [-10.272, -1.655, 12.38], [-10.518, -4.13, 13.097], [-5.686, -3.997, 13.076], [-4.264, 0.361, 13.092], [-11.969, -8.459, 13.074], [-12.406, -3.184, 15.147], [-13.72, -0.854, 15.666], [-15.069, -3.556, 15.756], [-15.95, -6.25, 14.687], [-16.092, -1.348, 14.279], [-17.584, -4.024, 14.658], [-19.695, -6.209, 15.099], [-20.943, -8.563, 15.758], [-21.068, -3.793, 15.674], [-22.365, -5.83, 14.28], [-11.203, 0.419, 14.691], [-12.811, 2.565, 14.656], [-11.05, -1.892, 17.259], [-12.618, 0.332, 17.788], [-13.817, -2.383, 17.842], [-15.217, -5.13, 17.821], [-15.528, -0.214, 17.67], [-16.785, -2.852, 17.696], [-17.996, -5.401, 17.197], [-19.392, -7.845, 17.852], [-19.57, -3.18, 17.789], [-21.052, -5.739, 17.656], [-22.454, -8.239, 17.834], [-23.963, -6.032, 17.66], [-9.693, -1.056, 20.039], [-11.261, 1.165, 20.039], [-12.575, -1.426, 20.039], [-13.89, -4.018, 20.039], [-14.143, 0.795, 20.039], [-15.457, -1.796, 20.039], [-16.772, -4.388, 20.039], [-18.086, -6.98, 20.039], [-18.339, -2.167, 20.039], [-19.654, -4.758, 20.039], [-20.968, -7.35, 20.039], [-22.536, -5.128, 20.039], [-12.491, -3.031, 22.342], [-14.059, -0.809, 22.342], [-15.373, -3.401, 22.342], [-16.687, -5.992, 22.342], [-16.941, -1.18, 22.342], [-18.255, -3.771, 22.342], [-19.569, -6.362, 22.342], [-20.883, -8.954, 22.342], [-21.137, -4.141, 22.342], [-22.451, -6.733, 22.342], [-11.177, -0.439, 22.342], [-12.744, 1.782, 22.342]]}, "structure_relaxed_by_DFT": {"cell_angstrom": [[-3.136, 4.443, 0.0], [-12.589, -8.885, 0.0], [0.0, 0.0, 27.842]], "elements": ["B", "B", "B", "B", "B", "B", "B", "B", "Sc", "Sc", "Sc", "Sc", "B", "B", "B", "B", "B", "B", "B", "B", "Sc", "Sc", "Sc", "Sc", "B", "B", "B", "B", "B", "B", "B", "B", "Sc", "Sc", "Sc", "Sc", "B", "B", "B", "B", "B", "B", "B", "B", "Sc", "Sc", "Sc", "Sc", "B", "B", "B", "B", "B", "B", "B", "B", "Sc", "Sc", "Sc", "Sc", "B", "B", "B", "B", "B", "B", "B", "B", "Sc", "Sc", "Sc", "Sc", "Al", "Al", "Al", "Al", "Al", "Al", "Al", "Al", "Al", "Al", "Al", "Al", "Al", "Al", "Al", "Al", "Al", "Al", "Al", "Al", "Al", "Al", "Al", "Al", "Al", "Al", "Al", "Al", "Al", "Al", "Al", "Al", "Al", "Al", "Al", "Al", "Al", "Al", "Al", "Al", "Al", "Al", "Al", "Al", "Al", "Al", "Al", "Al"], "positions_angstrom": [[-7.409, -4.288, 5.5], [-5.83, 0.154, 5.5], [-1.115, 0.154, 5.5], [-12.124, -4.288, 5.5], [-9.659, -1.1, 5.5], [-4.944, -1.1, 5.5], [-3.365, 3.343, 5.5], [-11.238, -5.542, 5.5], [-9.875, -3.641, 5.827], [-5.16, -3.641, 5.827], [-3.581, 0.801, 5.827], [-11.455, -8.084, 5.827], [-8.655, -1.686, 6.68], [-3.94, -1.686, 6.68], [-2.361, 2.756, 6.68], [-10.234, -6.129, 6.68], [-7.624, -3.146, 6.68], [-6.045, 1.297, 6.68], [-1.33, 1.297, 6.68], [-12.339, -3.146, 6.68], [-6.332, -1.14, 7.423], [-1.617, -1.14, 7.423], [-12.626, -5.583, 7.423], [-7.911, -5.583, 7.423], [-6.547, -3.525, 8.109], [-4.968, 0.918, 8.109], [-12.842, -7.968, 8.109], [-11.262, -3.525, 8.109], [-8.65, -0.544, 8.108], [-3.935, -0.544, 8.108], [-14.945, -4.987, 8.108], [-10.23, -4.987, 8.108], [-8.919, -2.967, 8.812], [-4.204, -2.967, 8.812], [-2.625, 1.475, 8.812], [-10.498, -7.41, 8.812], [-7.621, -0.941, 9.527], [-2.898, -0.935, 9.542], [-13.914, -5.384, 9.531], [-9.188, -5.383, 9.543], [-6.575, -2.42, 9.531], [-4.991, 2.033, 9.542], [-12.87, -6.864, 9.527], [-11.283, -2.417, 9.543], [-5.243, -0.369, 10.234], [-3.673, 4.068, 10.268], [-11.534, -4.816, 10.235], [-9.964, -0.379, 10.269], [-10.232, -2.8, 10.998], [-5.515, -2.797, 10.944], [-3.944, 1.66, 10.992], [-11.816, -7.238, 10.942], [-9.189, -4.271, 10.993], [-7.619, 0.176, 10.942], [-2.908, 0.184, 10.998], [-13.913, -4.259, 10.944], [-7.898, -2.249, 11.766], [-6.292, 2.228, 11.744], [-1.607, 2.199, 11.765], [-12.576, -2.232, 11.747], [-6.556, -0.246, 12.256], [-1.829, -0.222, 12.354], [-12.842, -4.689, 12.249], [-8.105, -4.669, 12.357], [-5.56, -1.643, 12.249], [-3.957, 2.815, 12.357], [-11.858, -6.095, 12.256], [-10.255, -1.646, 12.353], [-10.518, -4.133, 13.072], [-5.645, -3.964, 13.083], [-4.261, 0.365, 13.069], [-11.923, -8.434, 13.081], [-12.383, -3.166, 15.038], [-13.717, -0.864, 15.606], [-15.024, -3.516, 15.734], [-15.856, -6.28, 14.614], [-16.078, -1.368, 14.235], [-17.595, -4.142, 14.613], [-19.673, -6.188, 14.988], [-20.875, -8.541, 15.735], [-21.085, -3.772, 15.616], [-22.371, -5.808, 14.236], [-11.205, 0.511, 14.606], [-12.922, 2.591, 14.609], [-11.061, -2.01, 17.344], [-12.595, 0.253, 17.732], [-13.837, -2.355, 17.785], [-15.294, -5.116, 17.746], [-15.612, -0.247, 17.566], [-16.864, -2.84, 17.587], [-18.124, -5.379, 17.304], [-19.377, -7.881, 17.8], [-19.638, -3.135, 17.738], [-21.103, -5.805, 17.555], [-22.462, -8.316, 17.754], [-23.976, -6.11, 17.562], [-9.688, -1.062, 19.954], [-11.256, 1.16, 19.954], [-12.57, -1.432, 19.954], [-13.884, -4.024, 19.954], [-14.138, 0.789, 19.954], [-15.452, -1.802, 19.954], [-16.766, -4.394, 19.954], [-18.08, -6.985, 19.954], [-18.334, -2.172, 19.954], [-19.648, -4.764, 19.954], [-20.962, -7.355, 19.954], [-22.53, -5.134, 19.954], [-12.485, -3.036, 22.257], [-14.053, -0.815, 22.257], [-15.367, -3.406, 22.257], [-16.682, -5.998, 22.257], [-16.935, -1.185, 22.257], [-18.249, -3.777, 22.257], [-19.564, -6.368, 22.257], [-20.878, -8.96, 22.257], [-21.131, -4.147, 22.257], [-22.446, -6.738, 22.257], [-11.171, -0.445, 22.257], [-12.739, 1.776, 22.257]]}, "notes_on_the_results": {"warnings": ["The first layer's atoms have moved sideways against one another by 0.6 Å in rms, so that layer has turned or rearranged under the rest of the film, and the results are for that structure. In PET-MAD this placing takes 1.76 J/m² to part, against a median of 1.76 for all 16."]}, "run_times": ["search of a film's placings with PET-MAD (120 atoms): 146 s on 16 vCPUs (AMD EPYC).", "r²SCAN+rVV10 relaxation of a slab, 5 runs (48 to 120 atoms): 68 to 323 s each on 16 vCPUs (AMD EPYC, Intel Xeon)."]}